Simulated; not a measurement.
{"series": "On surfaces of HfF₄, a metal atom takes 3 acac in exchange for the surface's halide", "what_changes": "the face or the site", "about": "These values are gathered from the members' own records, and the series may have further members that aren't given here. A pair of members is compared in the methods that have both. The methods disagree on it if two put it in opposite orders, each by more than any stated margin, and it's otherwise too close to tell if one is within that margin. Signs are counted likewise. A percentage is null where the mean size is within the margin. Agreement between methods doesn't show that they're right.", "quantities": [{"quantity": "the energy to take up the last ligand from its acid, in eV", "methods_and_checks": ["A model of a step in thermal atomic layer etching. Materials and reagents are varied systematically, so this pair needn't be a known or workable etch. Each value is the energy of its equation's right side less the left, so a large positive one is a very unfavourable step. What isn't in square brackets is a gas. Each gas is the one written molecule, though some would condense or form dimers, as those of Al and Ga do strongly. Plane-wave PAW DFT, with no zero-point terms. Learned potentials proposed the structures, r²SCAN+rVV10 converged them, and any other method is a single point on those. RPBE has no dispersion term, so can put a state that dispersion binds, as it does a large adsorbed molecule, far too high. This sort missed our check against the temperatures at which chlorosilanes and TiCl₄ begin to etch fluoride powders, which tests only an order. Over 17 cases, the energy of an atom's whole removal from one flat face in r²SCAN+rVV10 put 28 of 38 like pairs (74%) in the measured order, where the mark was 75% and chance gives 50%. Those cases rest on seven slabs, and no other ligand or sort of surface was tested. With two or more ligands on the atom, one search alone can miss a far lower form. "], "members": [{"member": "HfF₄(-111)", "note": "[Hf with 2 acac] + Hacac → [Hf with 3 acac] + HF. acac is acetylacetonate. By a learned potential, the surface with 3 acac on its Hf atom and 3 F fewer is metastable by about 0.6 eV. This slab ends otherwise than ZrF₄'s of the same face, with two terminal F on the site for one, so their difference isn't the element's.", "r²SCAN+rVV10": 0.23, "HSE06-D3(BJ)": 0.42, "rev-vdW-DF2": 0.52, "RPBE": 2.31, "ωB97M-V": 0.16}, {"member": "HfF₄(100)", "note": "[Hf with 2 acac] + Hacac → [Hf with 3 acac] + HF. acac is acetylacetonate. By a learned potential, the surface with 3 acac on its Hf atom and 3 F fewer is metastable by about 0.3 eV. Its own record lists a doubt.", "r²SCAN+rVV10": 0.26, "HSE06-D3(BJ)": 0.32, "rev-vdW-DF2": 0.47, "RPBE": 1.81, "ωB97M-V": 0.09}, {"member": "HfF₄(100) with one added HfF₄ unit", "note": "[Hf with 2 acac] + Hacac → [Hf with 3 acac] + HF. It starts from a rebuilt surface, 0.09 eV below the prepared one in r²SCAN+rVV10, in which the Hf atom has 6 F as neighbours. HSE06-D3(BJ), rev-vdW-DF2 and above all RPBE put the prepared surface below the rebuilt one, which shifts their values wherever only one side is rebuilt. With 2 acac, 1 of the surface's own F has gone to a new site, and that state's energy includes this, on which the methods can differ much. acac is acetylacetonate. By a learned potential, the surface with 3 acac on its Hf atom and 3 F fewer is metastable by about 0.3 eV. Its own record lists a doubt.", "r²SCAN+rVV10": -0.31, "HSE06-D3(BJ)": -0.3, "rev-vdW-DF2": -0.09, "RPBE": 1.22, "ωB97M-V": -0.48}, {"member": "amorphous HfF₄", "note": "[Hf with 2 acac] + Hacac → [Hf with 3 acac] + HF. With 3 acac, 2 of the surface's own F have gone to new sites, and that state's energy includes this, on which the methods can differ much. acac is acetylacetonate. By a learned potential, the surface with 3 acac on its Hf atom and 3 F fewer is metastable by about 0.4 eV. Its own record lists a doubt.", "r²SCAN+rVV10": 0.42, "HSE06-D3(BJ)": 0.41, "rev-vdW-DF2": 0.53, "ωB97M-V": 0.24}]}, {"quantity": "the energy for the atom to leave with its ligands, in eV", "methods_and_checks": ["A model of a step in thermal atomic layer etching. Materials and reagents are varied systematically, so this pair needn't be a known or workable etch. Each value is the energy of its equation's right side less the left, so a large positive one is a very unfavourable step. What isn't in square brackets is a gas. Each gas is the one written molecule, though some would condense or form dimers, as those of Al and Ga do strongly. Plane-wave PAW DFT, with no zero-point terms. Learned potentials proposed the structures, r²SCAN+rVV10 converged them, and any other method is a single point on those. RPBE has no dispersion term, so can put a state that dispersion binds, as it does a large adsorbed molecule, far too high. This sort missed our check against the temperatures at which chlorosilanes and TiCl₄ begin to etch fluoride powders, which tests only an order. Over 17 cases, the energy of an atom's whole removal from one flat face in r²SCAN+rVV10 put 28 of 38 like pairs (74%) in the measured order, where the mark was 75% and chance gives 50%. Those cases rest on seven slabs, and no other ligand or sort of surface was tested. With two or more ligands on the atom, one search alone can miss a far lower form. "], "members": [{"member": "HfF₄(-111)", "note": "[Hf with 3 acac] → [vacancy] + HfF(acac)₃. By a learned potential, the surface with 3 acac on its Hf atom and 3 F fewer is metastable by about 0.6 eV. This slab ends otherwise than ZrF₄'s of the same face, with two terminal F on the site for one, so their difference isn't the element's.", "r²SCAN+rVV10": 3.75, "HSE06-D3(BJ)": 3.5, "rev-vdW-DF2": 2.82, "RPBE": -0.82, "ωB97M-V": 3.75}, {"member": "HfF₄(100)", "note": "[Hf with 3 acac] → [vacancy] + HfF(acac)₃. By a learned potential, the surface with 3 acac on its Hf atom and 3 F fewer is metastable by about 0.3 eV. Its own record lists a doubt.", "r²SCAN+rVV10": 4.83, "HSE06-D3(BJ)": 4.36, "rev-vdW-DF2": 3.44, "RPBE": -1.09, "ωB97M-V": 5.02}, {"member": "HfF₄(100) with one added HfF₄ unit", "note": "[Hf with 3 acac] → [vacancy] + HfF(acac)₃. It starts from a rebuilt surface, 0.09 eV below the prepared one in r²SCAN+rVV10, in which the Hf atom has 6 F as neighbours. HSE06-D3(BJ), rev-vdW-DF2 and above all RPBE put the prepared surface below the rebuilt one, which shifts their values wherever only one side is rebuilt. By a learned potential, the surface with 3 acac on its Hf atom and 3 F fewer is metastable by about 0.3 eV. Its own record lists a doubt.", "r²SCAN+rVV10": 3.7, "HSE06-D3(BJ)": 3.44, "rev-vdW-DF2": 2.83, "RPBE": -0.24, "ωB97M-V": 3.87}, {"member": "amorphous HfF₄", "note": "[Hf with 3 acac] → [vacancy] + HfF(acac)₃. With 3 acac, 2 of the surface's own F have gone to new sites, and that state's energy includes this, on which the methods can differ much. By a learned potential, the surface with 3 acac on its Hf atom and 3 F fewer is metastable by about 0.4 eV. Its own record lists a doubt.", "r²SCAN+rVV10": 3.47, "HSE06-D3(BJ)": 3.28, "rev-vdW-DF2": 2.57, "ωB97M-V": 3.75}]}, {"quantity": "the energy of the whole removal from this site, in eV", "methods_and_checks": ["A model of a step in thermal atomic layer etching. Materials and reagents are varied systematically, so this pair needn't be a known or workable etch. Each value is the energy of its equation's right side less the left, so a large positive one is a very unfavourable step. What isn't in square brackets is a gas. Each gas is the one written molecule, though some would condense or form dimers, as those of Al and Ga do strongly. Plane-wave PAW DFT, with no zero-point terms. Learned potentials proposed the structures, r²SCAN+rVV10 converged them, and any other method is a single point on those. RPBE has no dispersion term, so can put a state that dispersion binds, as it does a large adsorbed molecule, far too high. This sort missed our check against the temperatures at which chlorosilanes and TiCl₄ begin to etch fluoride powders, which tests only an order. Over 17 cases, the energy of an atom's whole removal from one flat face in r²SCAN+rVV10 put 28 of 38 like pairs (74%) in the measured order, where the mark was 75% and chance gives 50%. Those cases rest on seven slabs, and no other ligand or sort of surface was tested. With two or more ligands on the atom, one search alone can miss a far lower form. "], "members": [{"member": "HfF₄(-111)", "note": "[surface] + 3 Hacac → [vacancy] + HfF(acac)₃ + 3 HF. This slab ends otherwise than ZrF₄'s of the same face, with two terminal F on the site for one, so their difference isn't the element's.", "r²SCAN+rVV10": 2.65, "HSE06-D3(BJ)": 2.55, "rev-vdW-DF2": 2.36, "RPBE": 2.14, "ωB97M-V": 2.39}, {"member": "HfF₄(100)", "note": "[surface] + 3 Hacac → [vacancy] + HfF(acac)₃ + 3 HF. Its own record lists a doubt.", "r²SCAN+rVV10": 3.33, "HSE06-D3(BJ)": 2.99, "rev-vdW-DF2": 2.7, "RPBE": 1.78, "ωB97M-V": 3.12}, {"member": "HfF₄(100) with one added HfF₄ unit", "note": "[surface] + 3 Hacac → [vacancy] + HfF(acac)₃ + 3 HF. It starts from a rebuilt surface, 0.09 eV below the prepared one in r²SCAN+rVV10, in which the Hf atom has 6 F as neighbours. HSE06-D3(BJ), rev-vdW-DF2 and above all RPBE put the prepared surface below the rebuilt one, which shifts their values wherever only one side is rebuilt. Its own record lists a doubt.", "r²SCAN+rVV10": 1.9, "HSE06-D3(BJ)": 1.37, "rev-vdW-DF2": 1.28, "ωB97M-V": 1.71}, {"member": "amorphous HfF₄", "note": "[surface] + 3 Hacac → [vacancy] + HfF(acac)₃ + 3 HF. Its own record lists a doubt.", "r²SCAN+rVV10": 2.68, "HSE06-D3(BJ)": 2.48, "rev-vdW-DF2": 2.24, "RPBE": 1.69, "ωB97M-V": 2.49}]}, {"quantity": "the energy to take up the last ligand from another reagent, in eV", "methods_and_checks": ["A model of a step in thermal atomic layer etching. Materials and reagents are varied systematically, so this pair needn't be a known or workable etch. Each value is the energy of its equation's right side less the left, so a large positive one is a very unfavourable step. What isn't in square brackets is a gas. Each gas is the one written molecule, though some would condense or form dimers, as those of Al and Ga do strongly. Plane-wave PAW DFT, with no zero-point terms. Learned potentials proposed the structures, r²SCAN+rVV10 converged them, and any other method is a single point on those. RPBE has no dispersion term, so can put a state that dispersion binds, as it does a large adsorbed molecule, far too high. This sort missed our check against the temperatures at which chlorosilanes and TiCl₄ begin to etch fluoride powders, which tests only an order. Over 17 cases, the energy of an atom's whole removal from one flat face in r²SCAN+rVV10 put 28 of 38 like pairs (74%) in the measured order, where the mark was 75% and chance gives 50%. Those cases rest on seven slabs, and no other ligand or sort of surface was tested. With two or more ligands on the atom, one search alone can miss a far lower form. "], "members": [{"member": "HfF₄(-111)", "note": "[Hf with 2 acac] + Sn(acac)₂ → [Hf with 3 acac] + SnF(acac). By a learned potential, the surface with 3 acac on its Hf atom and 3 F fewer is metastable by about 0.6 eV. This slab ends otherwise than ZrF₄'s of the same face, with two terminal F on the site for one, so their difference isn't the element's.", "r²SCAN+rVV10": 0.0, "rev-vdW-DF2": 0.26, "RPBE": 1.74, "ωB97M-V": 0.01}, {"member": "HfF₄(100)", "note": "[Hf with 2 acac] + Sn(acac)₂ → [Hf with 3 acac] + SnF(acac). By a learned potential, the surface with 3 acac on its Hf atom and 3 F fewer is metastable by about 0.3 eV. Its own record lists a doubt.", "r²SCAN+rVV10": 0.03, "HSE06-D3(BJ)": 0.09, "rev-vdW-DF2": 0.21, "RPBE": 1.24, "ωB97M-V": -0.06}, {"member": "HfF₄(100) with one added HfF₄ unit", "note": "[Hf with 2 acac] + Sn(acac)₂ → [Hf with 3 acac] + SnF(acac). It starts from a rebuilt surface, 0.09 eV below the prepared one in r²SCAN+rVV10, in which the Hf atom has 6 F as neighbours. HSE06-D3(BJ), rev-vdW-DF2 and above all RPBE put the prepared surface below the rebuilt one, which shifts their values wherever only one side is rebuilt. With 2 acac, 1 of the surface's own F has gone to a new site, and that state's energy includes this, on which the methods can differ much. By a learned potential, the surface with 3 acac on its Hf atom and 3 F fewer is metastable by about 0.3 eV. Its own record lists a doubt.", "r²SCAN+rVV10": -0.54, "HSE06-D3(BJ)": -0.53, "rev-vdW-DF2": -0.35, "RPBE": 0.66, "ωB97M-V": -0.63}, {"member": "amorphous HfF₄", "note": "[Hf with 2 acac] + Sn(acac)₂ → [Hf with 3 acac] + SnF(acac). With 3 acac, 2 of the surface's own F have gone to new sites, and that state's energy includes this, on which the methods can differ much. By a learned potential, the surface with 3 acac on its Hf atom and 3 F fewer is metastable by about 0.4 eV. Its own record lists a doubt.", "r²SCAN+rVV10": 0.2, "HSE06-D3(BJ)": 0.18, "rev-vdW-DF2": 0.27, "RPBE": 0.94, "ωB97M-V": 0.1}]}, {"quantity": "the energy of the whole removal from this site by that reagent, in eV", "methods_and_checks": ["A model of a step in thermal atomic layer etching. Materials and reagents are varied systematically, so this pair needn't be a known or workable etch. Each value is the energy of its equation's right side less the left, so a large positive one is a very unfavourable step. What isn't in square brackets is a gas. Each gas is the one written molecule, though some would condense or form dimers, as those of Al and Ga do strongly. Plane-wave PAW DFT, with no zero-point terms. Learned potentials proposed the structures, r²SCAN+rVV10 converged them, and any other method is a single point on those. RPBE has no dispersion term, so can put a state that dispersion binds, as it does a large adsorbed molecule, far too high. This sort missed our check against the temperatures at which chlorosilanes and TiCl₄ begin to etch fluoride powders, which tests only an order. Over 17 cases, the energy of an atom's whole removal from one flat face in r²SCAN+rVV10 put 28 of 38 like pairs (74%) in the measured order, where the mark was 75% and chance gives 50%. Those cases rest on seven slabs, and no other ligand or sort of surface was tested. With two or more ligands on the atom, one search alone can miss a far lower form. "], "members": [{"member": "HfF₄(-111)", "note": "[surface] + 3 Sn(acac)₂ → [vacancy] + HfF(acac)₃ + 3 SnF(acac). This slab ends otherwise than ZrF₄'s of the same face, with two terminal F on the site for one, so their difference isn't the element's.", "r²SCAN+rVV10": 1.96, "HSE06-D3(BJ)": 1.87, "rev-vdW-DF2": 1.57, "RPBE": 0.44, "ωB97M-V": 1.95}, {"member": "HfF₄(100)", "note": "[surface] + 3 Sn(acac)₂ → [vacancy] + HfF(acac)₃ + 3 SnF(acac). Its own record lists a doubt.", "r²SCAN+rVV10": 2.65, "HSE06-D3(BJ)": 2.3, "rev-vdW-DF2": 1.92, "RPBE": 0.08, "ωB97M-V": 2.68}, {"member": "HfF₄(100) with one added HfF₄ unit", "note": "[surface] + 3 Sn(acac)₂ → [vacancy] + HfF(acac)₃ + 3 SnF(acac). It starts from a rebuilt surface, 0.09 eV below the prepared one in r²SCAN+rVV10, in which the Hf atom has 6 F as neighbours. HSE06-D3(BJ), rev-vdW-DF2 and above all RPBE put the prepared surface below the rebuilt one, which shifts their values wherever only one side is rebuilt. Its own record lists a doubt.", "r²SCAN+rVV10": 1.21, "ωB97M-V": 1.26}, {"member": "amorphous HfF₄", "note": "[surface] + 3 Sn(acac)₂ → [vacancy] + HfF(acac)₃ + 3 SnF(acac). Its own record lists a doubt.", "r²SCAN+rVV10": 2.0, "HSE06-D3(BJ)": 1.8, "rev-vdW-DF2": 1.45, "RPBE": -0.01, "ωB97M-V": 2.05}]}]}